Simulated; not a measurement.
{"material": "amorphous As₂₈Ge₂₈Te₂₃Se₂₁", "nominal_atomic_percent": {"As": 28.0, "Ge": 28.0, "Se": 21.0, "Te": 23.0}, "how_its_cells_were_made": "A learned potential (a NEP) cooled 6 melts of about 100 atoms (starting temperature 1200 K) at 0.7 K/ps, under 0.3 GPa, and another, PET-MAD, annealed them. VASP, in r²SCAN+rVV10 without spin, then relaxed each glass's atoms and volume at 0 K. The melts were cooled under a load, which was chosen to bring six trial glasses near their measured densities. So fast a quench leaves more disorder than a real glass has, and the composition may really crystallise or unmix.", "cells": 6, "density": {"method": "The volume that VASP's r²SCAN+rVV10 gave after the learned potential's quench.", "known_error": "It was about 4% under the measured density in 32 chalcogenide glasses and films.", "g_per_cm3": 4.96}, "thermal_conductivity": {"method": "Calculated by the harmonic theory of Allen and Feldman, in r²SCAN+rVV10 without spin, by our plane-wave PAW DFT code. That relaxed each cell's atoms again at its volume, to 0.003 eV/Å, and found its force constants by perturbation theory, at 300 eV and Γ. They were interpolated to 4×4×4 wavevectors, with the long-ranged forces of the Born charges. Those forces are left out in cells 5 and 6, where the filled and empty levels at that k-point, which may be a defect's, lie within 0.5 eV, and the levels there are smeared by 0.05 eV. A mode's diffusivity sums its couplings to the others by the heat flux, and we gave that sum's delta function a Gaussian's standard deviation of 0.39 to 0.41 meV, which is four spacings of the lower half of the modes. The modes have Bose–Einstein statistics, and the structure is frozen at every temperature. Anharmonicity, the long free paths of sound waves, any electrons' heat and a film's interfaces are left out.", "known_error": "It usually reads low, and it failed its check on changes. For about 35 chalcogenide glasses and films at room temperature, it gave a median of about 0.75 of the measured value, and 0.6 to 1.15 for eight in ten. Most bulk selenides read about 0.7, as did Ge₂Sb₂Te₅, the best-measured film, while one laboratory's films and two Te-rich glasses mostly read high. It followed the changes among bulk Ge–Ga–Se glasses, but among like tellurides it did worse than assuming none. Other temperatures are unchecked, and many such glasses soften or crystallise below 600 K.", "numerical_tests": "In tests on about ten chalcogenide cells, another k-point moved the value at 300 K by up to 4%, and the recommended 500 eV by about 1% at most. Leaving out the Born charges' forces lowered it by 2 to 6%. VASP's force constants, with our own sum, gave 7% more in one cell. Twice the atoms moved GeSe₂'s by −1 ± 3%.", "at_300_k_w_per_m_k": 0.15, "its_standard_error_over_the_cells": 0.005, "by_cell_at_300_k_w_per_m_k": {"1": 0.132, "2": 0.14, "3": 0.164, "4": 0.162, "5": 0.15, "6": 0.153}, "thermal_diffusivity_at_300_k_mm2_per_s": 0.111, "by_temperature_w_per_m_k": {"100 K": 0.137, "150 K": 0.145, "200 K": 0.148, "250 K": 0.149, "300 K": 0.15, "400 K": 0.151, "500 K": 0.152, "600 K": 0.152}}, "minimum_thermal_conductivity": {"method": "Cahill and Pohl's formula, for comparison, with the speeds of sound from Voigt's averages of VASP's r²SCAN+rVV10 elastic constants. For those a learned potential proposed how the ions follow a strain.", "known_error": "It reads high. For about 35 chalcogenides, the value at 300 K was a median 1.3 times the measured one, and 1.1 to 2.1 for eight in ten. Such cells' Young's moduli average about 14% under the measured ones, so the speeds are probably a little low.", "longitudinal_and_transverse_speeds_km_per_s": [2.55, 1.39], "at_300_k_w_per_m_k": 0.31, "at_high_temperature_w_per_m_k": 0.31}, "thermodynamics": {"method": "Our harmonic sums over the same r²SCAN+rVV10 modes of our DFT code, at constant volume.", "known_error": "They weren't checked against measurements. They leave out anharmonicity, expansion, the glass transition and the configurational entropy.", "heat_capacity_j_per_g_k": {"100 K": 0.203, "150 K": 0.24, "200 K": 0.258, "250 K": 0.267, "300 K": 0.273, "400 K": 0.278, "500 K": 0.281, "600 K": 0.282}, "vibrational_entropy_at_300_k_j_per_k_and_mole_of_atoms": 41.4, "zero_point_energy_mev_per_atom": 25.7}, "vibrations": {"method": "Our sums over the same harmonic r²SCAN+rVV10 modes and Allen–Feldman diffusivities of our DFT code, with the cells pooled. A participation ratio is 1 where all atoms share a mode's energy equally.", "known_error": "They weren't checked against measurements. In four cells of various glasses, VASP's wavenumbers agreed within about 5 cm⁻¹ (root mean square). So small a cell describes the lowest band poorly, and overstates a localised mode's participation ratio.", "columns": ["per cent of the modes", "their mean diffusivity in mm²/s", "per cent of the conductivity at 300 K", "their mean participation ratio at Γ", "per cent of the infrared intensity at Γ, by the Born charges of cells 1, 2, 3 and 4"], "by_wavenumber_per_cm": {"0 to 20": [2.0, 0.51, 9.6, 0.29, 0.3], "20 to 40": [7.8, 0.297, 22.0, 0.4, 1.7], "40 to 60": [11.1, 0.222, 23.1, 0.42, 3.2], "60 to 80": [11.9, 0.163, 18.2, 0.44, 4.2], "80 to 100": [10.3, 0.122, 11.7, 0.45, 4.7], "100 to 120": [7.1, 0.084, 5.5, 0.37, 4.3], "120 to 140": [4.7, 0.043, 1.8, 0.21, 6.7], "140 to 160": [4.5, 0.024, 1.0, 0.14, 6.2], "160 to 180": [4.7, 0.024, 1.0, 0.14, 8.4], "180 to 200": [6.1, 0.02, 1.1, 0.13, 9.3], "200 to 220": [6.5, 0.021, 1.2, 0.12, 9.6], "220 to 240": [8.4, 0.024, 1.7, 0.15, 13.9], "240 to 260": [7.3, 0.021, 1.2, 0.14, 13.3], "260 to 280": [5.1, 0.015, 0.6, 0.09, 9.4], "280 to 300": [2.1, 0.009, 0.2, 0.06, 4.3], "300 to 320": [0.3, 0.001, 0.0, 0.03, 0.5]}}, "dielectric_response": {"method": "Perturbation theory in r²SCAN+rVV10 by our DFT code, on one shifted k-point, with the ions' part from the harmonic modes at Γ. One soft mode can dominate that part in a cell, so these are medians over cells 1, 2, 3 and 4.", "known_error": "These weren't checked against measurements, and defect levels in a quenched cell's gap can inflate them. In 99 chalcogenide cells the electronic constant was a median 6% above that of a method in VASP, and the static one 9%. In cells 1, 2, 3 and 4, the program warned that the k-points may be too few for this response.", "electronic_dielectric_constant": 13.4, "static_dielectric_constant": 19.4, "mean_born_charges_e": {"As": 0.17, "Ge": 1.99, "Se": -1.7, "Te": -1.1}}, "run_times": ["r²SCAN+rVV10 relaxation, perturbation theory with a field and Allen–Feldman sums in our DFT code, 4 runs (100 atoms): 965 to 1,248 s each on 16 vCPUs (AMD EPYC).", "r²SCAN+rVV10 relaxation, perturbation theory and Allen–Feldman sums in our DFT code, 2 runs (100 atoms): 705 to 855 s each on 16 vCPUs (AMD EPYC)."]}